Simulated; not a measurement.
{"material": "amorphous SiO₂/largely crystalline HfO₂ with an oxide layer of 50% P and 50% Tc", "family": "dipole layers between amorphous silica and largely crystalline hafnia", "design": {"dopant": "P", "codopant": "Tc", "share": 50}, "added_cations_1e14_per_cm2": {"P": 3.63, "Tc": 3.63}, "method": "Learned potentials made this structure. NEP89 quenched the two films, and PET-MAD relaxed them, and then, with every mass set to 25 u, melted the middle of the stack at 5000 K, held it at 3200 K for 4.5 ps, cooled it to 1400 K in 9 ps and then to 100 K, and relaxed it. r²SCAN at 500 eV (PAW, Γ point, dipole correction) then relaxed it for up to 12 steps, towards 0.12 eV/Å. Atoms tagged 0 stayed where the potentials put them, and those tagged 2 moved as one body. The undoped stacks' and crystalline oxides' values were calculated beforehand in the DFT code, with the same PAW files. A threshold shift is the vacuum step of a blank, which is the same stack with a layer of HfO₂, less this stack's. In trials with P alone, no chain of bonds joined the silica to the hafnia in 3 of 16 cells. The shift of such a cell is that of two separate faces with the oxide between them, and not of a bonded gate stack. In trials with Tc alone, no chain of bonds joined the silica to the hafnia in 8 of 11 cells. The shift of such a cell is that of two separate faces with the oxide between them, and not of a bonded gate stack.", "check_against_measurements": "This method missed its check: for six elements, differences between mean shifts were 0.32 V off, where 0.25 was allowed and predicting no change gives 0.44. That supports a large change's direction, and not its size. The other quantities are unchecked. No measured shift was compared for P. No measured shift was compared for Tc.", "limits": "There is no silicon channel, gate metal or fixed charge, and the layer was put at the interface by hand. The potentials have no explicit long-range electrostatics. PET-MAD's energies favour large dipoles more than r²SCAN's do, so it probably exaggerates differences between layers. The slab's free faces can set its gap. The melt's height is fixed by an assumed volume for each oxide, which the added thickness mostly repeats.", "note": "This is one small glass. Its step scatters from glass to glass by 0.6 to 1.2 V, depending on the layer, so only the mean of many is a prediction. A state's shares are as the DFT code divides it among the atoms, and another division would give other shares.", "zero_of_the_shifts": "The blank only adds HfO₂ to HfO₂, which should shift nothing, yet its vacuum step lies 0.26 ± 0.05 V from that of the stack with no layer, for an unknown cause. So the zero of these shifts is unsure by about that much, and those from the blank were mostly more negative than the measured ones.", "r2SCAN": {"vacuum_step_hafnia_less_silica_eV": -2.08, "slab_gap_eV": 0.244, "highest_filled_state_shares": {"O": 0.93, "Si": 0.0, "Hf": 0.02, "Tc": 0.0, "P": 0.05}, "lowest_empty_state_shares": {"O": 0.46, "Si": 0.0, "Hf": 0.04, "Tc": 0.5, "P": 0.0}, "threshold_shift_V": 0.491, "largest_force_left_eV_per_angstrom": 0.545, "dopants": {"P": {"effective_coordination_number": 3.81, "oxygen_bond_angstrom": 1.534, "share_of_its_oxygens_on_Si": 0.14, "share_of_its_oxygens_on_Hf": 0.36}, "Tc": {"effective_coordination_number": 4.21, "oxygen_bond_angstrom": 1.748, "share_of_its_oxygens_on_Si": 0.0, "share_of_its_oxygens_on_Hf": 0.72}}, "Si_O_Si_bridges": 47, "oxygens_on_one_Si": 2, "O_O_bonds": 0}, "structure_from_the_learned_potentials": {"cell_angstrom": [10.5, 10.5, 31.0], "elements": "O Si O O Si O O O O O O O Si Si O O Si Si O O Si O O O O O O Si Si O Si Si O Si Si Si O Si O O O Si Si O O O O O Si Si O O Si Si O O O O O O Si O O O O Si O O O O Si O O O O Hf O O Hf O O O O O O O Hf O O O O O O Hf O O O O Hf O O O Hf Hf O O Hf Hf O O O O O O O O Hf O Hf O Hf Hf O Hf O Hf O Hf O Hf Hf O Hf O O Hf O Hf Hf O O Hf O Hf O Tc O O O P O Tc O O Tc O O O O P O O O O O O O P P O O O O O O Tc", "tags": "11101010001001110000010010011111101100010101111100010010000101001011001012222211221111222121212211221211112221111112122212222121211121212221121111111111111111111111111111111111", "positions_angstrom": [[2.629, 5.401, 10.161], [1.987, 8.103, 11.774], [9.956, 2.421, 10.957], [10.174, 3.996, 5.034], [6.027, 1.243, 11.631], [6.128, 1.006, 5.512], [5.703, 1.336, 10.037], [4.032, 7.667, 8.135], [0.287, 7.834, 7.35], [8.171, 8.088, 7.699], [5.504, 10.37, 12.272], [9.475, 1.37, 5.425], [5.433, 10.312, 6.406], [3.132, 4.083, 9.334], [9.89, 8.366, 9.64], [9.743, 0.049, 10.965], [9.619, 8.668, 8.1], [2.504, 10.096, 6.668], [2.319, 4.42, 5.412], [2.261, 8.677, 5.865], [0.765, 8.012, 5.805], [7.034, 6.974, 9.827], [1.303, 0.606, 6.295], [10.314, 9.224, 5.194], [8.234, 8.593, 11.615], [5.412, 8.695, 6.088], [7.575, 3.194, 5.336], [2.292, 5.214, 11.775], [4.71, 9.101, 11.702], [4.508, 3.714, 10.133], [7.169, 7.402, 11.387], [8.823, 1.323, 10.737], [10.254, 4.468, 9.62], [4.936, 7.294, 6.831], [4.78, 3.82, 11.743], [0.575, 3.463, 10.549], [6.409, 2.52, 7.638], [6.594, 1.3, 8.699], [6.242, 6.45, 7.278], [1.917, 2.999, 9.677], [8.523, 5.543, 8.258], [9.72, 8.978, 11.122], [10.264, 0.127, 6.079], [8.126, 1.306, 9.257], [1.006, 4.248, 11.884], [1.379, 7.707, 22.12], [7.832, 6.267, 12.374], [5.69, 7.82, 11.898], [9.132, 2.937, 5.742], [0.816, 5.0, 5.666], [6.099, 10.469, 7.889], [2.208, 8.072, 10.155], [6.217, 2.586, 6.013], [9.75, 4.507, 8.131], [2.065, 6.638, 12.429], [9.269, 3.171, 7.346], [0.504, 5.069, 7.264], [4.152, 6.164, 5.954], [0.719, 6.55, 5.102], [4.459, 9.312, 10.106], [3.755, 4.588, 6.185], [3.501, 4.426, 12.486], [2.544, 9.824, 8.26], [3.454, 4.271, 7.749], [3.245, 8.937, 12.388], [7.463, 6.754, 8.271], [5.184, 2.4, 12.352], [7.623, 1.423, 11.814], [3.888, 0.28, 6.265], [4.923, 3.544, 5.686], [3.304, 8.701, 9.156], [9.679, 10.195, 7.542], [1.378, 0.524, 21.721], [2.784, 2.475, 23.946], [0.058, 2.467, 24.141], [4.188, 7.716, 24.436], [2.816, 0.718, 25.897], [8.068, 0.719, 25.898], [10.463, 4.254, 20.655], [4.955, 7.703, 18.451], [0.052, 5.963, 24.145], [8.062, 4.218, 25.912], [6.8, 6.399, 19.929], [1.358, 4.216, 22.178], [0.998, 2.533, 20.385], [9.186, 5.917, 20.118], [9.435, 4.214, 24.437], [2.812, 4.215, 25.907], [0.377, 0.712, 25.956], [6.502, 4.451, 21.744], [2.775, 5.961, 23.949], [6.525, 5.412, 16.643], [8.025, 5.961, 23.951], [7.835, 6.054, 21.735], [8.034, 2.477, 23.951], [0.058, 9.462, 24.137], [6.546, 1.386, 18.829], [10.328, 7.908, 18.467], [1.525, 2.466, 25.529], [8.064, 7.714, 25.902], [3.951, 7.716, 22.251], [5.623, 7.721, 25.966], [5.29, 7.672, 20.495], [10.225, 0.911, 20.446], [9.281, 1.136, 18.313], [9.085, 4.291, 22.276], [4.188, 4.218, 24.436], [6.776, 2.469, 25.533], [5.304, 9.466, 24.144], [5.814, 2.457, 20.905], [9.188, 0.818, 22.283], [1.218, 5.906, 20.322], [9.214, 7.626, 22.204], [3.885, 4.169, 22.361], [6.667, 7.704, 22.096], [0.373, 7.715, 25.961], [7.763, 5.941, 18.141], [5.628, 0.718, 25.959], [9.44, 7.712, 24.433], [5.621, 4.218, 25.965], [7.886, 9.413, 21.806], [4.194, 0.72, 24.432], [2.812, 7.714, 25.904], [6.772, 5.967, 25.536], [5.309, 2.47, 24.144], [7.642, 2.492, 21.924], [5.301, 5.969, 24.15], [2.578, 9.36, 21.876], [2.782, 9.465, 23.948], [2.556, 5.941, 21.874], [0.027, 7.64, 20.481], [9.436, 9.494, 20.457], [1.524, 9.462, 25.529], [3.944, 9.401, 20.285], [8.034, 9.465, 23.949], [2.444, 2.433, 21.846], [0.37, 4.213, 25.963], [9.445, 0.714, 24.431], [6.774, 9.466, 25.531], [3.925, 0.751, 22.148], [10.479, 8.27, 15.926], [1.52, 5.962, 25.533], [6.733, 0.612, 22.005], [5.324, 0.503, 20.448], [6.246, 6.062, 14.228], [4.993, 4.106, 20.529], [6.501, 9.384, 20.243], [2.954, 4.268, 17.897], [0.264, 4.133, 18.456], [5.49, 5.979, 15.654], [7.805, 4.071, 13.734], [2.587, 10.01, 18.77], [3.768, 0.807, 18.878], [5.693, 9.776, 17.156], [7.87, 2.052, 17.927], [3.568, 3.058, 20.217], [1.382, 6.507, 17.107], [2.758, 9.225, 17.33], [1.709, 8.866, 19.994], [10.446, 7.343, 17.046], [7.278, 7.81, 17.596], [8.926, 2.56, 20.406], [8.033, 3.783, 18.191], [4.143, 5.848, 20.52], [0.479, 8.604, 12.049], [5.385, 7.542, 15.976], [1.195, 3.913, 15.862], [7.044, 5.174, 13.18], [5.83, 8.326, 17.328], [7.549, 1.866, 16.315], [4.2, 5.31, 15.553], [5.55, 4.31, 18.976], [6.012, 4.832, 12.029], [9.426, 6.157, 17.014], [1.125, 0.416, 18.708], [1.453, 4.688, 17.312]]}, "structure_after_r2SCAN": {"cell_angstrom": [10.5, 10.5, 31.0], "elements": "O Si O O Si O O O O O O O Si Si O O Si Si O O Si O O O O O O Si Si O Si Si O Si Si Si O Si O O O Si Si O O O O O Si Si O O Si Si O O O O O O Si O O O O Si O O O O Si O O O O Hf O O Hf O O O O O O O Hf O O O O O O Hf O O O O Hf O O O Hf Hf O O Hf Hf O O O O O O O O Hf O Hf O Hf Hf O Hf O Hf O Hf O Hf Hf O Hf O O Hf O Hf Hf O O Hf O Hf O Tc O O O P O Tc O O Tc O O O O P O O O O O O O P P O O O O O O Tc", "tags": "11101010001001110000010010011111101100010101111100010010000101001011001012222211221111222121212211221211112221111112122212222121211121212221121111111111111111111111111111111111", "positions_angstrom": [[2.636, 5.356, 10.103], [1.955, 8.057, 11.759], [9.917, 2.432, 10.985], [10.174, 3.996, 5.034], [5.978, 1.177, 11.635], [6.128, 1.006, 5.512], [5.692, 1.288, 10.038], [4.032, 7.667, 8.135], [0.287, 7.834, 7.35], [8.171, 8.088, 7.699], [5.512, 10.279, 12.265], [9.475, 1.37, 5.425], [5.433, 10.312, 6.406], [3.07, 4.014, 9.28], [9.875, 8.42, 9.653], [9.668, 0.053, 11.078], [9.619, 8.668, 8.1], [2.504, 10.096, 6.668], [2.319, 4.42, 5.412], [2.261, 8.677, 5.865], [0.765, 8.012, 5.805], [7.002, 6.974, 9.813], [1.303, 0.606, 6.295], [10.314, 9.224, 5.194], [8.219, 8.527, 11.642], [5.412, 8.695, 6.088], [7.575, 3.194, 5.336], [2.378, 5.184, 11.717], [4.684, 9.028, 11.703], [4.419, 3.549, 10.052], [7.136, 7.372, 11.369], [8.778, 1.335, 10.787], [10.249, 4.473, 9.637], [4.936, 7.294, 6.831], [4.817, 3.705, 11.607], [0.567, 3.425, 10.531], [6.409, 2.52, 7.638], [6.594, 1.3, 8.699], [6.242, 6.45, 7.278], [1.841, 2.951, 9.579], [8.523, 5.543, 8.258], [9.689, 8.98, 11.15], [10.264, 0.127, 6.079], [8.114, 1.302, 9.291], [1.171, 4.119, 11.859], [2.373, 7.262, 21.674], [7.773, 6.18, 12.299], [5.652, 7.732, 11.906], [9.132, 2.937, 5.742], [0.816, 5.0, 5.666], [6.099, 10.469, 7.889], [2.188, 8.043, 10.144], [6.217, 2.586, 6.013], [9.75, 4.507, 8.131], [2.023, 6.577, 12.381], [9.269, 3.171, 7.346], [0.504, 5.069, 7.264], [4.152, 6.164, 5.954], [0.719, 6.55, 5.102], [4.441, 9.271, 10.118], [3.755, 4.588, 6.185], [3.724, 4.584, 12.386], [2.544, 9.824, 8.26], [3.454, 4.271, 7.749], [3.22, 8.872, 12.394], [7.463, 6.754, 8.271], [5.033, 2.291, 12.334], [7.558, 1.441, 11.85], [3.888, 0.28, 6.265], [4.923, 3.544, 5.686], [3.286, 8.685, 9.148], [9.679, 10.195, 7.542], [2.377, 0.059, 21.241], [3.781, 2.036, 23.499], [1.055, 2.028, 23.694], [5.185, 7.278, 23.989], [3.813, 0.279, 25.45], [9.065, 0.28, 25.451], [11.493, 3.826, 20.168], [5.79, 7.211, 18.072], [1.049, 5.525, 23.698], [9.059, 3.779, 25.465], [7.844, 5.996, 19.451], [2.386, 3.772, 21.703], [2.02, 2.076, 19.928], [10.264, 5.473, 19.856], [10.432, 3.775, 23.99], [3.809, 3.777, 25.46], [1.374, 0.273, 25.509], [7.497, 4.026, 21.323], [3.773, 5.522, 23.502], [6.728, 4.861, 16.206], [9.022, 5.522, 23.504], [8.861, 5.615, 21.314], [9.032, 2.038, 23.504], [1.056, 9.023, 23.69], [7.449, 0.889, 18.353], [11.18, 7.355, 18.025], [2.523, 2.027, 25.082], [9.062, 7.276, 25.455], [4.949, 7.264, 21.799], [6.621, 7.282, 25.519], [6.304, 7.257, 20.075], [11.2, 0.5, 19.936], [10.186, 0.598, 17.876], [10.09, 3.8, 21.846], [5.185, 3.779, 23.989], [7.774, 2.031, 25.086], [6.302, 9.027, 23.698], [6.842, 2.01, 20.515], [10.196, 0.426, 21.807], [2.281, 5.478, 19.851], [10.205, 7.22, 21.784], [4.907, 3.697, 21.904], [7.67, 7.264, 21.654], [1.371, 7.276, 25.514], [8.207, 5.315, 17.534], [6.625, 0.279, 25.512], [10.437, 7.274, 23.986], [6.618, 3.779, 25.518], [8.898, 8.971, 21.35], [5.191, 0.281, 23.986], [3.81, 7.276, 25.457], [7.769, 5.528, 25.09], [6.306, 2.031, 23.696], [8.7, 2.051, 21.47], [6.298, 5.53, 23.703], [3.549, 8.903, 21.43], [3.78, 9.026, 23.501], [3.542, 5.517, 21.423], [0.989, 7.172, 20.002], [10.468, 9.064, 20.023], [2.522, 9.023, 25.082], [4.942, 8.978, 19.876], [9.032, 9.026, 23.502], [3.427, 1.947, 21.407], [1.368, 3.774, 25.516], [10.442, 0.275, 23.984], [7.772, 9.028, 25.084], [4.914, 0.342, 21.712], [10.926, 7.588, 15.478], [2.518, 5.523, 25.086], [7.745, 0.154, 21.553], [6.327, 0.067, 20.005], [6.001, 5.381, 13.852], [5.977, 3.646, 20.172], [7.502, 8.941, 19.782], [3.98, 3.839, 17.727], [1.302, 3.729, 17.977], [5.639, 5.545, 15.372], [8.097, 3.95, 13.487], [3.539, 9.574, 18.31], [4.735, 0.355, 18.429], [6.476, 9.281, 16.724], [8.765, 1.432, 17.351], [4.63, 2.569, 19.775], [1.998, 5.902, 16.531], [3.674, 8.839, 16.84], [2.724, 8.371, 19.492], [11.079, 6.704, 16.626], [7.94, 7.186, 16.875], [9.916, 2.16, 19.894], [8.869, 3.172, 17.417], [5.202, 5.374, 20.114], [0.46, 8.58, 12.056], [5.798, 7.112, 15.578], [2.391, 3.128, 15.581], [7.167, 4.871, 12.868], [6.531, 7.825, 16.842], [8.464, 1.006, 15.781], [4.239, 5.113, 15.544], [6.7, 3.91, 18.659], [6.305, 4.404, 11.631], [10.031, 5.545, 16.79], [2.081, -0.01, 18.258], [2.587, 4.171, 16.864]]}, "run_times": ["melt and quench of 2 cells with the learned potential PET-MAD, 64 runs (176 atoms): 3,109 to 8,227 s each on 4 vCPUs (AMD EPYC, Intel Xeon).", "r²SCAN relaxation, 126 runs (176 atoms): 161 to 2,006 s each on 16 vCPUs (AMD EPYC, Intel Xeon).", "HSE06 single point, 3 runs (176 atoms): 823 to 1,023 s each on 16 vCPUs (AMD EPYC)."]}